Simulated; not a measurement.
{"formula": "Cu2HgSnTe3S", "space_group": "Cm", "property": "surface energy and work function", "of": {"face": "(0 0 1)", "terminations": ["half a plane of Cu, with 2 Te at 1.40 Å beneath it as cut", "half a plane of Cu, with Te at 1.11 Å beneath it as cut"]}, "method": {"name": "r²SCAN+rVV10 on a slab", "program": "dft", "known_error": "In our r²SCAN tests, work functions were 0.2 eV too low on average and up to 0.7 (37 faces of 16 crystals), and five elements' mean surface energies within 21% of measurement; compounds' are untested."}, "notes": ["The surface stress is rough: in our test on one face of a metal, it went from 0.8 to 1.9 N/m with the mesh and the thickness.", "The cut leaves half of one plane on each side, and a face that ends in a whole plane can have very different values.", "The cut breaks 8.2 Cu–Te (2.56 to 2.62 Å) and 2.7 Cu–S (2.27 Å) bonds per nm², for the two new faces together.", "The slab's two sides differ, so its energy and stress are their means, and any pair of numbers is in the order of the terminations.", "The slab is bare and stoichiometric. A learned potential (PET-OMat) chose its cut and starting positions, from which r²SCAN+rVV10 relaxed it, with its middle held. A reconstruction may have been missed, and no other thickness was tried.", "The values leave out spin–orbit coupling.", "The remaining notes are on the crystal's structure and ground state.", "r²SCAN+rVV10 puts Cu's and Ag's filled d levels too high, so such a compound's gap is typically 0.6 to 1.1 eV too narrow, and can close."], "caution": "Some of these results are doubtful; see the notes after them.", "values": {"mean_surface_energy_J_per_m2": 0.43, "work_function_eV": [4.52, 4.9], "mean_tensile_surface_stress_averaged_over_directions_N_per_m": 0.0, "outer_atoms_move_out_from_slab_middle_A": [{"Cu": -1.38}, {"Cu": -1.13}]}, "structure": {"cell": {"a": 8.547, "b": 8.579, "c": 7.306, "beta": 125.2}, "sites": [["Cu", "4b", 0, 0.2237, 0], ["Hg", "2a", 0.4779, 0, 0.4662], ["Sn", "2a", 0.0054, 0, 0.4664], ["Te", "2a", 0.6053, 0, 0.1852], ["Te", "4b", 0.1349, 0.2475, 0.765], ["S", "2a", 0.1013, 0, 0.203]], "relaxed_in": "r²SCAN+rVV10", "starting_structure": "a calculated one from the Open Quantum Materials Database", "slab": {"atoms": 24, "thickness_A": 17.9, "surface_cell": {"a": 6.05, "b": 6.05, "gamma": 90.2}}}, "ground_state": {"method": "r²SCAN+rVV10", "program": "dft", "energy_above_hull_meV_per_atom": 35, "magnetic_order": "none"}, "notes_on_the_results": {"notes": ["Relaxing moves Cu atoms by up to 1.4 Å, so the values are of a face that has rearranged, and may no longer end as it was cut.", "The slab has a gap of 0.19 eV, at whose middle the Fermi level is taken."]}, "run_times": {"this_property": ["The learned potential PET-OMat, first guess at the structure, which DFT may not use (8 atoms): 12 s on 4 vCPUs (AMD EPYC).", "The learned potential PET-OMat, screening and relaxations of candidate slabs, 3 runs (at most 112 atoms): from 46 s (1 face) to 3.4 min (13 faces) on 16 vCPUs (Intel Xeon), summing to 5.0 min.", "r²SCAN+rVV10 relaxation in a fixed cell, 5 runs (cell with vacuum): from 1.8 min (24 atoms, 30 k-points, 6 steps) to 6.2 min (48 atoms, 20 k-points, 12 steps) on 16 vCPUs (AMD EPYC), summing to 17 min.", "r²SCAN+rVV10 single point, 9 runs: from 20 s (8 atoms, 891 k-points) to 3.7 min (48 atoms, 40 k-points, cell with vacuum) on 16 vCPUs (AMD EPYC), summing to 17 min.", "r²SCAN+rVV10 single point (16 atoms, 520 k-points): 8 s on one H100 GPU.", "r²SCAN+rVV10 single point with band energies, 4 runs (cell with vacuum): from 1.9 min (24 atoms, 81 k-points, bands at 20 k-points) to 4.5 min (48 atoms, 40 k-points, bands at 17 k-points) on 16 vCPUs (AMD EPYC), summing to 13 min.", "Together these used 14 vCPU-hours and 8 s of an H100.", "These runs were for 5 cuts of its faces together."]}}